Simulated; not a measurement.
{"formula": "Sm3NiAlS7", "space_group": "P6_3", "property": "effective masses", "method": {"name": "r²SCAN without spin–orbit coupling or phonons, as the bare bands' conductivity masses, averaged over each edge's carriers at 300 K", "program": "Our DFT code and BoltzTraP2 26.3.1", "known_error": "We have no test on magnets or on bands as narrow as its electrons', whose masses depend strongly on the functional, and whose real carriers often hop as small polarons."}, "notes": ["A carrier's mass is the harmonic mean over directions.", "The distance to the next band is the least at one k-point, among the states within 0.1 eV of the edge.", "Real 4f levels, which are left out, can lie within the gap, and then take the place of a band edge.", "The moments are held in their order, which a real crystal may have lost at 300 K. Another order, even of nearly the same energy, can halve or double a heavy mass.", "Coordinates of k are in the reciprocal axes of the conventional cell.", "The remaining notes are on the crystal's structure and ground state.", "Sm is calculated as trivalent, with its 4f electrons held in the core, so their moment and levels are left out. Its PAW file is pslibrary's, regenerated with an added f projector that was set by agreement with VASP.", "Sm's empty 4f level may really lie below the conduction band, and narrow the gap.", "r²SCAN can choose the wrong magnetic order, or give one to a crystal that really has none."], "caution": "Some of these results are doubtful; see the notes after them.", "structure": {"cell": {"a": 9.74, "c": 6.185}, "sites": [["Sm", "6c", 0.1554, 0.3763, 0], ["Ni", "2a", 0, 0, 0.3268], ["Al", "2b", "1/3", "2/3", 0.4242], ["S", "2b", "1/3", "2/3", 0.784], ["S", "6c", 0.0976, 0.2287, 0.5879], ["S", "6c", 0.0922, 0.5691, 0.276]], "relaxed_in": "r²SCAN", "starting_structure": "a calculated one from the Materials Project"}, "values": {"electron_mass_mₑ": 5.4, "electron_masses_by_direction_mₑ": {"in the ab plane": 6.5, "along c": 4.1}, "electron_density_of_states_mass_mₑ": 5.9, "effective_density_of_conduction_states_at_300_K_per_cm3": 3.6e+20, "conduction_bottom_at": "L", "distance_to_the_next_conduction_band_of_its_spin_eV": 0.0, "hole_mass_mₑ": 2.5, "hole_masses_by_direction_mₑ": {"in the ab plane": 2.1, "along c": 4.0}, "hole_density_of_states_mass_mₑ": 6.6, "effective_density_of_valence_states_at_300_K_per_cm3": 4.3e+20, "valence_top_at": "near k = (0.19, 0.02, 0.33)", "distance_to_the_next_valence_band_of_its_spin_eV": 0.0}, "ground_state": {"method": "r²SCAN", "program": "our DFT code", "energy_above_hull_meV_per_atom": 0, "magnetic_order_without_4f_moments": "antiferromagnetic"}, "notes_on_the_results": {"notes": ["The valence band comes within 0.02 eV of its top at a point near k = (0.2, 0.03, 0.34) too.", "The gap of these bands, 1.63 eV, is well under HSE06's, 2.91, but HSE06 can overstate the gaps of such compounds, so either may be the nearer.", "The remaining notes are on the crystal's structure and ground state.", "Without a U, the gap in r²SCAN of a compound with moments on an open d shell can be several times too narrow."]}, "run_times": {"this_property": ["Our DFT code, r²SCAN single point with band energies, 6 runs (24 atoms, 96 k-points, spin-polarised): from 38 s (bands at 1 k-point) to 3.5 min (bands at 320 k-points) on 16 vCPUs (AMD EPYC), summing to 13 min.", "BoltzTraP2, band interpolation and Boltzmann transport (24 atoms, 12 bands, 510 irreducible k-points): 5 s on 4 vCPUs (AMD EPYC).", "Together these used 3.6 vCPU-hours."]}}